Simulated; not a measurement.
{"material": "amorphous Y₀.₉Sc₀.₁O₁.₅ on 4H-SiC", "family": "amorphous insulators on GaN and silicon carbide", "design": {"channel": "4H-SiC", "host": "Y", "guest": "Sc", "share": 0.1, "nitrogen": 0}, "what": "one periodic stack of amorphous Y₀.₉Sc₀.₁O₁.₅ and 4H-SiC(0001), with two interfaces", "formula": "Sc4Y34C120H24O69Si120", "method": "Quenched from the melt with the learned potential PET-MAD, and partly relaxed in r²SCAN with the channel's inner planes held. The barriers use this stack's line-up, HSE06 edges for the channel, and dielectric-dependent PBE0 edges for the vibrating glass. The channel is two mirrored halves, whose backs are capped with hydrogen and face each other across a gap.", "check_against_measurements": {"summary": "Barriers for holes were compared with 18 photoemission values from three groups, mostly of simple oxides on GaN. A change of insulator within one group's values was 0.63 eV off, against 1.03 eV for predicting no change, but among the metal oxides alone it was hardly better than predicting no change. Barriers for electrons failed the same check (1.6 eV off, no better than no change), and oxynitrides, the interface's own dipole and the other properties are unchecked.", "properties": {"barrier for holes": {"bar": "missed, with an error in a change of 0.63 eV, where 0.5 was allowed and predicting no change gives 1.03", "least_change_taken_as_resolved": "0.65 eV"}}, "failed": {"barrier for electrons": "an error in a change of 1.63 eV, against a bar of 0.50 and 1.60 for predicting no change"}}, "known_limit": "Against 12 measured cases on GaN and SiC, ten of this method's conduction edges were within about 0.8 eV, as often high as low. MgO's was about 3 eV too low, and that of an oxide of Al and Ti 1.5 eV too high. So a change in the barrier for electrons between insulators was no better than predicting none.", "caveats": ["By our own rule, a cell is partly crystallised if its cations' strongest Bragg peak is over half a perfect crystal's. Glassy ones have 0.15 to 0.4 of it, and some lie between.", "The hybrid's gaps of these glasses can miss those of real films by about 2 eV either way. Silica's is 9.9 eV against a measured 8.9 (Afanas'ev and Stesmans, 2000), and MgO's barriers on GaN are 2.3 eV for holes and 0.1 for electrons, against a measured 1.2 and 2.8 (Supardan and colleagues, 2019)."], "quench_ps": 13.8, "partly_crystallised": false, "strongest_bragg_peak_of_the_cations": 0.372, "barriers_ev": {"electrons": 0.39, "holes": 2.124}, "r2scan_gap_at_one_k_point_ev": 0.644, "largest_force_left_ev_angstrom": 0.061, "structure_from_learned_potential": {"lattice_angstrom": [[9.228, 5.328, 0.0], [-9.228, 5.328, 0.0], [0.0, 0.0, 44.918]], "sites_fractional": [["Si", 0.0005, 0.5004, 0.6095], ["Si", 0.1689, 0.8356, 0.6106], ["Si", 0.0014, 0.0027, 0.6092], ["Si", 0.1642, 0.3325, 0.6105], ["Si", 0.3337, 0.6663, 0.6106], ["Si", 0.3298, 0.166, 0.6108], ["Si", 0.5027, 0.5024, 0.614], ["Si", 0.6701, 0.8334, 0.6113], ["Si", 0.5012, 0.0011, 0.6097], ["Si", 0.6655, 0.333, 0.6101], ["Si", 0.838, 0.6672, 0.6117], ["Si", 0.8335, 0.1682, 0.6098], ["C", 0.168, 0.6682, 0.5965], ["C", 0.3342, 0.0012, 0.5963], ["C", 0.167, 0.1685, 0.5956], ["C", 0.335, 0.4999, 0.5977], ["C", 0.5018, 0.8331, 0.597], ["C", 0.4985, 0.3348, 0.5977], ["C", 0.6687, 0.6661, 0.5978], ["C", 0.8329, 0.0006, 0.5963], ["C", 0.667, 0.1672, 0.5959], ["C", 0.8333, 0.4999, 0.5964], ["C", 0.0019, 0.8345, 0.5966], ["C", 0.9997, 0.3338, 0.5957], ["Si", 0.167, 0.6671, 0.5542], ["Si", 0.3333, 0.0002, 0.5542], ["Si", 0.167, 0.1672, 0.5539], ["Si", 0.3341, 0.4999, 0.5549], ["Si", 0.5004, 0.8331, 0.5544], ["Si", 0.4995, 0.3341, 0.5549], ["Si", 0.6666, 0.6661, 0.555], ["Si", 0.8329, 0.9999, 0.5541], ["Si", 0.6667, 0.1668, 0.554], ["Si", 0.8331, 0.5001, 0.5543], ["Si", 0.0002, 0.8332, 0.5543], ["Si", 0.9999, 0.3333, 0.5539], ["C", 0.1667, 0.5, 0.5401], ["C", 0.3333, 0.8333, 0.5401], ["C", 0.1667, 1.0, 0.5401], ["C", 0.3333, 0.3333, 0.5401], ["C", 0.5, 0.6667, 0.5401], ["C", 0.5, 0.1667, 0.5401], ["C", 0.6667, 0.5, 0.5401], ["C", 0.8333, 0.8333, 0.5401], ["C", 0.6667, 1.0, 0.5401], ["C", 0.8333, 0.3333, 0.5401], ["C", 0.0, 0.6667, 0.5401], ["C", 0.0, 0.1667, 0.5401], ["Si", 0.1667, 0.5, 0.498], ["Si", 0.3333, 0.8333, 0.498], ["Si", 0.1667, 1.0, 0.498], ["Si", 0.3333, 0.3333, 0.498], ["Si", 0.5, 0.6667, 0.498], ["Si", 0.5, 0.1667, 0.498], ["Si", 0.6667, 0.5, 0.498], ["Si", 0.8333, 0.8333, 0.498], ["Si", 0.6667, 1.0, 0.498], ["Si", 0.8333, 0.3333, 0.498], ["Si", 0.0, 0.6667, 0.498], ["Si", 0.0, 0.1667, 0.498], ["C", 0.1667, 0.6667, 0.4839], ["C", 0.3333, 0.0, 0.4839], ["C", 0.1667, 0.1667, 0.4839], ["C", 0.3333, 0.5, 0.4839], ["C", 0.5, 0.8333, 0.4839], ["C", 0.5, 0.3333, 0.4839], ["C", 0.6667, 0.6667, 0.4839], ["C", 0.8333, 0.0, 0.4839], ["C", 0.6667, 0.1667, 0.4839], ["C", 0.8333, 0.5, 0.4839], ["C", 0.0, 0.8333, 0.4839], ["C", 0.0, 0.3333, 0.4839], ["Si", 0.1667, 0.6667, 0.4419], ["Si", 0.3333, 0.0, 0.4419], ["Si", 0.1667, 0.1667, 0.4419], ["Si", 0.3333, 0.5, 0.4419], ["Si", 0.5, 0.8333, 0.4419], ["Si", 0.5, 0.3333, 0.4419], ["Si", 0.6667, 0.6667, 0.4419], ["Si", 0.8333, 0.0, 0.4419], ["Si", 0.6667, 0.1667, 0.4419], ["Si", 0.8333, 0.5, 0.4419], ["Si", 0.0, 0.8333, 0.4419], ["Si", 0.0, 0.3333, 0.4419], ["C", 1.0, 0.5, 0.428], ["C", 0.1667, 0.8333, 0.428], ["C", 0.0, 0.0, 0.428], ["C", 0.1667, 0.3333, 0.428], ["C", 0.3333, 0.6667, 0.428], ["C", 0.3333, 0.1667, 0.428], ["C", 0.5, 0.5, 0.428], ["C", 0.6667, 0.8333, 0.428], ["C", 0.5, 1.0, 0.428], ["C", 0.6667, 0.3333, 0.428], ["C", 0.8333, 0.6667, 0.428], ["C", 0.8333, 0.1667, 0.428], ["Si", 1.0, 0.5, 0.3859], ["Si", 0.1667, 0.8333, 0.3859], ["Si", 0.0, 0.0, 0.3859], ["Si", 0.1667, 0.3333, 0.3859], ["Si", 0.3333, 0.6667, 0.3859], ["Si", 0.3333, 0.1667, 0.3859], ["Si", 0.5, 0.5, 0.3859], ["Si", 0.6667, 0.8333, 0.3859], ["Si", 0.5, 1.0, 0.3859], ["Si", 0.6667, 0.3333, 0.3859], ["Si", 0.8333, 0.6667, 0.3859], ["Si", 0.8333, 0.1667, 0.3859], ["C", 0.1667, 0.6667, 0.3718], ["C", 0.3333, 0.0, 0.3718], ["C", 0.1667, 0.1667, 0.3718], ["C", 0.3333, 0.5, 0.3718], ["C", 0.5, 0.8333, 0.3718], ["C", 0.5, 0.3333, 0.3718], ["C", 0.6667, 0.6667, 0.3718], ["C", 0.8333, 0.0, 0.3718], ["C", 0.6667, 0.1667, 0.3718], ["C", 0.8333, 0.5, 0.3718], ["C", 0.0, 0.8333, 0.3718], ["C", 0.0, 0.3333, 0.3718], ["H", 0.1667, 0.6667, 0.348], ["H", 0.3333, 0.0, 0.348], ["H", 0.1667, 0.1667, 0.348], ["H", 0.3333, 0.5, 0.348], ["H", 0.5, 0.8333, 0.348], ["H", 0.5, 0.3333, 0.348], ["H", 0.6667, 0.6667, 0.348], ["H", 0.8333, 0.0, 0.348], ["H", 0.6667, 0.1667, 0.348], ["H", 0.8333, 0.5, 0.348], ["H", 0.0, 0.8333, 0.348], ["H", 0.0, 0.3333, 0.348], ["Si", 0.9965, 0.5023, 0.0035], ["Si", 0.1598, 0.8354, 0.0], ["Si", 0.9989, 0.0056, 0.9999], ["Si", 0.1635, 0.3418, 0.0002], ["Si", 0.3302, 0.6698, 0.999], ["Si", 0.3299, 0.1727, 0.9981], ["Si", 0.4971, 0.5013, 0.0001], ["Si", 0.6654, 0.8368, 0.9985], ["Si", 0.4938, 0.9974, 0.9996], ["Si", 0.6614, 0.3292, 0.9992], ["Si", 0.8287, 0.6652, 0.9994], ["Si", 0.8337, 0.1725, 0.9993], ["C", 0.1653, 0.6708, 0.0143], ["C", 0.329, 0.0032, 0.0131], ["C", 0.1649, 0.1724, 0.0137], ["C", 0.3318, 0.5044, 0.014], ["C", 0.4975, 0.8336, 0.0139], ["C", 0.4978, 0.3344, 0.0138], ["C", 0.6643, 0.669, 0.0136], ["C", 0.8316, 0.0038, 0.0132], ["C", 0.6633, 0.1648, 0.0137], ["C", 0.8268, 0.4984, 0.0143], ["C", 0.9949, 0.8353, 0.0141], ["C", 0.9969, 0.3355, 0.0154], ["Si", 0.1666, 0.6673, 0.0562], ["Si", 0.3327, 0.001, 0.0554], ["Si", 0.1667, 0.1677, 0.0556], ["Si", 0.3333, 0.501, 0.0559], ["Si", 0.4998, 0.8331, 0.0557], ["Si", 0.4996, 0.3332, 0.0556], ["Si", 0.6663, 0.6673, 0.0556], ["Si", 0.8328, 0.0005, 0.0555], ["Si", 0.666, 0.1661, 0.0557], ["Si", 0.8321, 0.4995, 0.0562], ["Si", 0.999, 0.8338, 0.0558], ["Si", 0.9994, 0.3334, 0.0567], ["C", 0.1667, 0.5, 0.0699], ["C", 0.3333, 0.8333, 0.0699], ["C", 0.1667, 1.0, 0.0699], ["C", 0.3333, 0.3333, 0.0699], ["C", 0.5, 0.6667, 0.0699], ["C", 0.5, 0.1667, 0.0699], ["C", 0.6667, 0.5, 0.0699], ["C", 0.8333, 0.8333, 0.0699], ["C", 0.6667, 1.0, 0.0699], ["C", 0.8333, 0.3333, 0.0699], ["C", 0.0, 0.6667, 0.0699], ["C", 0.0, 0.1667, 0.0699], ["Si", 0.1667, 0.5, 0.1121], ["Si", 0.3333, 0.8333, 0.1121], ["Si", 0.1667, 1.0, 0.1121], ["Si", 0.3333, 0.3333, 0.1121], ["Si", 0.5, 0.6667, 0.1121], ["Si", 0.5, 0.1667, 0.1121], ["Si", 0.6667, 0.5, 0.1121], ["Si", 0.8333, 0.8333, 0.1121], ["Si", 0.6667, 1.0, 0.1121], ["Si", 0.8333, 0.3333, 0.1121], ["Si", 0.0, 0.6667, 0.1121], ["Si", 0.0, 0.1667, 0.1121], ["C", 0.1667, 0.6667, 0.1261], ["C", 0.3333, 0.0, 0.1261], ["C", 0.1667, 0.1667, 0.1261], ["C", 0.3333, 0.5, 0.1261], ["C", 0.5, 0.8333, 0.1261], ["C", 0.5, 0.3333, 0.1261], ["C", 0.6667, 0.6667, 0.1261], ["C", 0.8333, 0.0, 0.1261], ["C", 0.6667, 0.1667, 0.1261], ["C", 0.8333, 0.5, 0.1261], ["C", 0.0, 0.8333, 0.1261], ["C", 0.0, 0.3333, 0.1261], ["Si", 0.1667, 0.6667, 0.1682], ["Si", 0.3333, 0.0, 0.1682], ["Si", 0.1667, 0.1667, 0.1682], ["Si", 0.3333, 0.5, 0.1682], ["Si", 0.5, 0.8333, 0.1682], ["Si", 0.5, 0.3333, 0.1682], ["Si", 0.6667, 0.6667, 0.1682], ["Si", 0.8333, 0.0, 0.1682], ["Si", 0.6667, 0.1667, 0.1682], ["Si", 0.8333, 0.5, 0.1682], ["Si", 0.0, 0.8333, 0.1682], ["Si", 0.0, 0.3333, 0.1682], ["C", 1.0, 0.5, 0.1821], ["C", 0.1667, 0.8333, 0.1821], ["C", 0.0, 0.0, 0.1821], ["C", 0.1667, 0.3333, 0.1821], ["C", 0.3333, 0.6667, 0.1821], ["C", 0.3333, 0.1667, 0.1821], ["C", 0.5, 0.5, 0.1821], ["C", 0.6667, 0.8333, 0.1821], ["C", 0.5, 1.0, 0.1821], ["C", 0.6667, 0.3333, 0.1821], ["C", 0.8333, 0.6667, 0.1821], ["C", 0.8333, 0.1667, 0.1821], ["Si", 1.0, 0.5, 0.2242], ["Si", 0.1667, 0.8333, 0.2242], ["Si", 0.0, 0.0, 0.2242], ["Si", 0.1667, 0.3333, 0.2242], ["Si", 0.3333, 0.6667, 0.2242], ["Si", 0.3333, 0.1667, 0.2242], ["Si", 0.5, 0.5, 0.2242], ["Si", 0.6667, 0.8333, 0.2242], ["Si", 0.5, 1.0, 0.2242], ["Si", 0.6667, 0.3333, 0.2242], ["Si", 0.8333, 0.6667, 0.2242], ["Si", 0.8333, 0.1667, 0.2242], ["C", 0.1667, 0.6667, 0.2383], ["C", 0.3333, 0.0, 0.2383], ["C", 0.1667, 0.1667, 0.2383], ["C", 0.3333, 0.5, 0.2383], ["C", 0.5, 0.8333, 0.2383], ["C", 0.5, 0.3333, 0.2383], ["C", 0.6667, 0.6667, 0.2383], ["C", 0.8333, 0.0, 0.2383], ["C", 0.6667, 0.1667, 0.2383], ["C", 0.8333, 0.5, 0.2383], ["C", 0.0, 0.8333, 0.2383], ["C", 0.0, 0.3333, 0.2383], ["H", 0.1667, 0.6667, 0.2621], ["H", 0.3333, 0.0, 0.2621], ["H", 0.1667, 0.1667, 0.2621], ["H", 0.3333, 0.5, 0.2621], ["H", 0.5, 0.8333, 0.2621], ["H", 0.5, 0.3333, 0.2621], ["H", 0.6667, 0.6667, 0.2621], ["H", 0.8333, 0.0, 0.2621], ["H", 0.6667, 0.1667, 0.2621], ["H", 0.8333, 0.5, 0.2621], ["H", 0.0, 0.8333, 0.2621], ["H", 0.0, 0.3333, 0.2621], ["O", 0.9823, 0.6711, 0.7858], ["Y", 0.1529, 0.6631, 0.6778], ["O", 0.6635, 0.8386, 0.9622], ["O", 0.6434, 0.1425, 0.8285], ["O", 0.7393, 0.5976, 0.728], ["O", 0.8404, 0.5282, 0.8369], ["O", 0.3249, 0.6753, 0.9627], ["Y", 0.705, 0.9911, 0.8067], ["Sc", 0.3619, 0.6966, 0.8133], ["O", 0.6616, 0.3237, 0.6465], ["Y", 0.4525, 0.1829, 0.8101], ["Y", 0.187, 0.5353, 0.8744], ["Y", 0.9852, 0.4738, 0.8062], ["O", 0.0059, 0.0142, 0.9635], ["O", 0.1275, 0.2654, 0.7022], ["O", 0.3317, 0.9815, 0.8389], ["O", 0.5202, 0.2905, 0.856], ["O", 0.1513, 0.3253, 0.6469], ["O", 0.3177, 0.1543, 0.6473], ["O", 0.0015, 0.5012, 0.646], ["O", 0.3238, 0.5179, 0.8393], ["Y", 0.3093, 0.9726, 0.7424], ["O", 0.9865, 0.1536, 0.7678], ["Y", 0.5385, 0.3845, 0.7399], ["O", 0.1493, 0.358, 0.9647], ["O", 0.1654, 0.6695, 0.8367], ["O", 0.4818, 0.9819, 0.7104], ["Y", 0.1444, 0.204, 0.9323], ["Y", 0.511, 0.844, 0.6768], ["O", 0.3234, 0.8121, 0.7792], ["Y", 0.3132, 0.4468, 0.6817], ["O", 0.172, 0.4879, 0.7815], ["Y", 0.8349, 0.3432, 0.6761], ["O", 0.8456, 0.1947, 0.9632], ["O", 0.2623, 0.225, 0.8237], ["O", 0.868, 0.3744, 0.7631], ["O", 0.7246, 0.0354, 0.8894], ["Y", 0.9977, 0.7034, 0.8696], ["Y", 0.0573, 0.3467, 0.7397], ["Y", 0.0452, 0.0494, 0.8036], ["Y", 0.7374, 0.3271, 0.8608], ["O", 0.1729, 0.8385, 0.6476], ["O", 0.674, 0.8328, 0.6483], ["O", 0.035, 0.8805, 0.8383], ["O", 0.6548, 0.3089, 0.7074], ["O", 0.5418, 0.838, 0.8353], ["O", 0.0772, 0.3422, 0.9055], ["O", 0.3698, 0.4416, 0.739], ["Y", 0.8294, 0.9561, 0.74], ["O", 0.485, 0.6544, 0.7868], ["O", 0.7804, 0.3293, 0.9089], ["Y", 0.9392, 0.606, 0.739], ["O", 0.6549, 0.3152, 0.9631], ["O", 0.8441, 0.1667, 0.7095], ["O", 0.3204, 0.6438, 0.7038], ["Y", 0.7512, 0.6396, 0.8022], ["Y", 0.5132, 0.3504, 0.931], ["Sc", 0.1719, 0.8355, 0.8079], ["Y", 0.9786, 0.4268, 0.9368], ["O", 0.8477, 0.735, 0.8955], ["O", 0.8492, 0.6691, 0.648], ["O", 0.3162, 0.1253, 0.7088], ["O", 0.0802, 0.6128, 0.9067], ["Y", 0.6607, 0.1165, 0.9318], ["O", 0.9703, 0.3607, 0.8508], ["O", 0.3945, 0.7474, 0.8981], ["Y", 0.7407, 0.713, 0.6824], ["O", 0.5051, 0.5098, 0.6515], ["O", 0.1465, 0.8282, 0.964], ["O", 0.1536, 0.8944, 0.9013], ["O", 0.3319, 0.6667, 0.6475], ["O", 0.2064, 0.0028, 0.7825], ["Y", 0.498, 0.6737, 0.9342], ["O", 0.8379, 0.1754, 0.6467], ["O", 0.8279, 0.8644, 0.7853], ["O", 0.4635, 0.0615, 0.9061], ["Y", 0.9694, 0.832, 0.9348], ["O", 0.8305, 0.6557, 0.9637], ["Y", 0.4946, 0.9615, 0.8662], ["Y", 0.7874, 0.858, 0.8682], ["O", 0.9256, 0.9333, 0.6989], ["O", 0.5002, 0.1739, 0.7623], ["Y", 0.4807, 0.4683, 0.8607], ["O", 0.0061, 0.0139, 0.6453], ["Y", 0.2965, 0.8458, 0.9287], ["Y", 0.1348, 0.9762, 0.6795], ["O", 0.5038, 0.003, 0.6463], ["O", 0.6246, 0.7908, 0.7122], ["Y", 0.3321, 0.4194, 0.7906], ["O", 0.6693, 0.6629, 0.843], ["O", 0.0021, 0.489, 0.708], ["O", 0.4834, 0.985, 0.9635], ["O", 0.8894, 0.0536, 0.8376], ["Sc", 0.9346, 0.1818, 0.8752], ["Y", 0.4846, 0.1568, 0.6766], ["Y", 0.6826, 0.1703, 0.7407], ["O", 0.6441, 0.9667, 0.7606], ["Sc", 0.9696, 0.1393, 0.6749], ["O", 0.119, 0.7998, 0.713], ["Y", 0.4498, 0.7315, 0.7455], ["Y", 0.2338, 0.0792, 0.8705], ["O", 0.5425, 0.5428, 0.905], ["O", 0.3271, 0.1907, 0.9619], ["O", 0.4911, 0.4991, 0.9639], ["O", 0.0106, 0.0568, 0.8939], ["O", 0.3208, 0.266, 0.9007], ["O", 0.5496, 0.4235, 0.7903]]}, "structure_after_r2scan": {"lattice_angstrom": [[9.228, 5.328, 0.0], [-9.228, 5.328, 0.0], [0.0, 0.0, 44.918]], "sites_fractional": [["Si", 0.9976, 0.4957, 0.6092], ["Si", 0.1698, 0.8312, 0.6109], ["Si", 0.0041, 0.0002, 0.6086], ["Si", 0.1673, 0.3348, 0.6102], ["Si", 0.3341, 0.6655, 0.6092], ["Si", 0.331, 0.1662, 0.6112], ["Si", 0.5022, 0.5006, 0.6133], ["Si", 0.6739, 0.8324, 0.611], ["Si", 0.504, 0.9966, 0.6099], ["Si", 0.6653, 0.3296, 0.6105], ["Si", 0.8395, 0.6658, 0.6109], ["Si", 0.836, 0.1642, 0.609], ["C", 0.1662, 0.6643, 0.5961], ["C", 0.3361, 0.9997, 0.5973], ["C", 0.1686, 0.1682, 0.5958], ["C", 0.337, 0.5, 0.5968], ["C", 0.5046, 0.8313, 0.5964], ["C", 0.4995, 0.3331, 0.5977], ["C", 0.6696, 0.6645, 0.5977], ["C", 0.8356, 0.9981, 0.5958], ["C", 0.6683, 0.1648, 0.5961], ["C", 0.832, 0.4969, 0.5962], ["C", 0.0042, 0.8326, 0.5962], ["C", 0.0004, 0.3318, 0.5955], ["Si", 0.1662, 0.6663, 0.5541], ["Si", 0.3336, 0.0, 0.5546], ["Si", 0.1673, 0.1672, 0.5541], ["Si", 0.3345, 0.4998, 0.5545], ["Si", 0.5012, 0.8329, 0.5542], ["Si", 0.4996, 0.3337, 0.5549], ["Si", 0.6666, 0.6658, 0.5549], ["Si", 0.8333, 0.9993, 0.5539], ["Si", 0.6669, 0.1664, 0.5541], ["Si", 0.8326, 0.4993, 0.5542], ["Si", 0.0008, 0.8329, 0.5542], ["Si", 0.0, 0.333, 0.5539], ["C", 0.1667, 0.5, 0.5401], ["C", 0.3333, 0.8333, 0.5401], ["C", 0.1667, 1.0, 0.5401], ["C", 0.3333, 0.3333, 0.5401], ["C", 0.5, 0.6667, 0.5401], ["C", 0.5, 0.1667, 0.5401], ["C", 0.6667, 0.5, 0.5401], ["C", 0.8333, 0.8333, 0.5401], ["C", 0.6667, 1.0, 0.5401], ["C", 0.8333, 0.3333, 0.5401], ["C", 0.0, 0.6667, 0.5401], ["C", 0.0, 0.1667, 0.5401], ["Si", 0.1667, 0.5, 0.498], ["Si", 0.3333, 0.8333, 0.498], ["Si", 0.1667, 1.0, 0.498], ["Si", 0.3333, 0.3333, 0.498], ["Si", 0.5, 0.6667, 0.498], ["Si", 0.5, 0.1667, 0.498], ["Si", 0.6667, 0.5, 0.498], ["Si", 0.8333, 0.8333, 0.498], ["Si", 0.6667, 1.0, 0.498], ["Si", 0.8333, 0.3333, 0.498], ["Si", 0.0, 0.6667, 0.498], ["Si", 0.0, 0.1667, 0.498], ["C", 0.1667, 0.6667, 0.4839], ["C", 0.3333, 0.0, 0.4839], ["C", 0.1667, 0.1667, 0.4839], ["C", 0.3333, 0.5, 0.4839], ["C", 0.5, 0.8333, 0.4839], ["C", 0.5, 0.3333, 0.4839], ["C", 0.6667, 0.6667, 0.4839], ["C", 0.8333, 0.0, 0.4839], ["C", 0.6667, 0.1667, 0.4839], ["C", 0.8333, 0.5, 0.4839], ["C", 0.0, 0.8333, 0.4839], ["C", 0.0, 0.3333, 0.4839], ["Si", 0.1667, 0.6667, 0.4419], ["Si", 0.3333, 0.0, 0.4419], ["Si", 0.1667, 0.1667, 0.4419], ["Si", 0.3333, 0.5, 0.4419], ["Si", 0.5, 0.8333, 0.4419], ["Si", 0.5, 0.3333, 0.4419], ["Si", 0.6667, 0.6667, 0.4419], ["Si", 0.8333, 0.0, 0.4419], ["Si", 0.6667, 0.1667, 0.4419], ["Si", 0.8333, 0.5, 0.4419], ["Si", 0.0, 0.8333, 0.4419], ["Si", 0.0, 0.3333, 0.4419], ["C", 1.0, 0.5, 0.428], ["C", 0.1667, 0.8333, 0.428], ["C", 0.0, 0.0, 0.428], ["C", 0.1667, 0.3333, 0.428], ["C", 0.3333, 0.6667, 0.428], ["C", 0.3333, 0.1667, 0.428], ["C", 0.5, 0.5, 0.428], ["C", 0.6667, 0.8333, 0.428], ["C", 0.5, 1.0, 0.428], ["C", 0.6667, 0.3333, 0.428], ["C", 0.8333, 0.6667, 0.428], ["C", 0.8333, 0.1667, 0.428], ["Si", 1.0, 0.5, 0.3859], ["Si", 0.1667, 0.8333, 0.3859], ["Si", 0.0, 0.0, 0.3859], ["Si", 0.1667, 0.3333, 0.3859], ["Si", 0.3333, 0.6667, 0.3859], ["Si", 0.3333, 0.1667, 0.3859], ["Si", 0.5, 0.5, 0.3859], ["Si", 0.6667, 0.8333, 0.3859], ["Si", 0.5, 1.0, 0.3859], ["Si", 0.6667, 0.3333, 0.3859], ["Si", 0.8333, 0.6667, 0.3859], ["Si", 0.8333, 0.1667, 0.3859], ["C", 0.1667, 0.6667, 0.3718], ["C", 0.3333, 0.0, 0.3718], ["C", 0.1667, 0.1667, 0.3718], ["C", 0.3333, 0.5, 0.3718], ["C", 0.5, 0.8333, 0.3718], ["C", 0.5, 0.3333, 0.3718], ["C", 0.6667, 0.6667, 0.3718], ["C", 0.8333, 0.0, 0.3718], ["C", 0.6667, 0.1667, 0.3718], ["C", 0.8333, 0.5, 0.3718], ["C", 0.0, 0.8333, 0.3718], ["C", 0.0, 0.3333, 0.3718], ["H", 0.1667, 0.6667, 0.348], ["H", 0.3333, 0.0, 0.348], ["H", 0.1667, 0.1667, 0.348], ["H", 0.3333, 0.5, 0.348], ["H", 0.5, 0.8333, 0.348], ["H", 0.5, 0.3333, 0.348], ["H", 0.6667, 0.6667, 0.348], ["H", 0.8333, 0.0, 0.348], ["H", 0.6667, 0.1667, 0.348], ["H", 0.8333, 0.5, 0.348], ["H", 0.0, 0.8333, 0.348], ["H", 0.0, 0.3333, 0.348], ["Si", 0.9971, 0.5017, 0.0093], ["Si", 0.1601, 0.8349, 0.999], ["Si", 0.9999, 0.0039, 0.9992], ["Si", 0.1646, 0.3396, 0.9997], ["Si", 0.3318, 0.6669, 0.9992], ["Si", 0.3329, 0.1717, 0.9979], ["Si", 0.4987, 0.4991, 0.0003], ["Si", 0.6664, 0.8359, 0.9985], ["Si", 0.4927, 0.9946, 0.9993], ["Si", 0.66, 0.3254, 0.9995], ["Si", 0.8297, 0.6673, 0.9983], ["Si", 0.83, 0.1679, 0.9991], ["C", 0.1658, 0.6695, 0.0138], ["C", 0.3288, 0.0011, 0.0127], ["C", 0.1661, 0.1714, 0.0131], ["C", 0.3322, 0.5017, 0.0137], ["C", 0.4976, 0.8319, 0.0137], ["C", 0.4992, 0.3335, 0.014], ["C", 0.6651, 0.6678, 0.0133], ["C", 0.8327, 0.0027, 0.013], ["C", 0.6622, 0.1621, 0.0137], ["C", 0.8278, 0.4981, 0.0133], ["C", 0.9959, 0.8341, 0.0135], ["C", 0.9964, 0.3336, 0.0148], ["Si", 0.1677, 0.6681, 0.0569], ["Si", 0.3323, 0.0008, 0.0552], ["Si", 0.1673, 0.1676, 0.0554], ["Si", 0.3339, 0.5004, 0.0558], ["Si", 0.5001, 0.8328, 0.0555], ["Si", 0.4993, 0.3326, 0.0558], ["Si", 0.6666, 0.6676, 0.0554], ["Si", 0.8326, 1.0, 0.0553], ["Si", 0.6651, 0.1647, 0.0557], ["Si", 0.8314, 0.4995, 0.0567], ["Si", 0.9991, 0.8342, 0.0555], ["Si", 0.9992, 0.3323, 0.0572], ["C", 0.1667, 0.5, 0.0699], ["C", 0.3333, 0.8333, 0.0699], ["C", 0.1667, 1.0, 0.0699], ["C", 0.3333, 0.3333, 0.0699], ["C", 0.5, 0.6667, 0.0699], ["C", 0.5, 0.1667, 0.0699], ["C", 0.6667, 0.5, 0.0699], ["C", 0.8333, 0.8333, 0.0699], ["C", 0.6667, 1.0, 0.0699], ["C", 0.8333, 0.3333, 0.0699], ["C", 0.0, 0.6667, 0.0699], ["C", 0.0, 0.1667, 0.0699], ["Si", 0.1667, 0.5, 0.1121], ["Si", 0.3333, 0.8333, 0.1121], ["Si", 0.1667, 1.0, 0.1121], ["Si", 0.3333, 0.3333, 0.1121], ["Si", 0.5, 0.6667, 0.1121], ["Si", 0.5, 0.1667, 0.1121], ["Si", 0.6667, 0.5, 0.1121], ["Si", 0.8333, 0.8333, 0.1121], ["Si", 0.6667, 1.0, 0.1121], ["Si", 0.8333, 0.3333, 0.1121], ["Si", 0.0, 0.6667, 0.1121], ["Si", 0.0, 0.1667, 0.1121], ["C", 0.1667, 0.6667, 0.1261], ["C", 0.3333, 0.0, 0.1261], ["C", 0.1667, 0.1667, 0.1261], ["C", 0.3333, 0.5, 0.1261], ["C", 0.5, 0.8333, 0.1261], ["C", 0.5, 0.3333, 0.1261], ["C", 0.6667, 0.6667, 0.1261], ["C", 0.8333, 0.0, 0.1261], ["C", 0.6667, 0.1667, 0.1261], ["C", 0.8333, 0.5, 0.1261], ["C", 0.0, 0.8333, 0.1261], ["C", 0.0, 0.3333, 0.1261], ["Si", 0.1667, 0.6667, 0.1682], ["Si", 0.3333, 0.0, 0.1682], ["Si", 0.1667, 0.1667, 0.1682], ["Si", 0.3333, 0.5, 0.1682], ["Si", 0.5, 0.8333, 0.1682], ["Si", 0.5, 0.3333, 0.1682], ["Si", 0.6667, 0.6667, 0.1682], ["Si", 0.8333, 0.0, 0.1682], ["Si", 0.6667, 0.1667, 0.1682], ["Si", 0.8333, 0.5, 0.1682], ["Si", 0.0, 0.8333, 0.1682], ["Si", 0.0, 0.3333, 0.1682], ["C", 1.0, 0.5, 0.1821], ["C", 0.1667, 0.8333, 0.1821], ["C", 0.0, 0.0, 0.1821], ["C", 0.1667, 0.3333, 0.1821], ["C", 0.3333, 0.6667, 0.1821], ["C", 0.3333, 0.1667, 0.1821], ["C", 0.5, 0.5, 0.1821], ["C", 0.6667, 0.8333, 0.1821], ["C", 0.5, 1.0, 0.1821], ["C", 0.6667, 0.3333, 0.1821], ["C", 0.8333, 0.6667, 0.1821], ["C", 0.8333, 0.1667, 0.1821], ["Si", 1.0, 0.5, 0.2242], ["Si", 0.1667, 0.8333, 0.2242], ["Si", 0.0, 0.0, 0.2242], ["Si", 0.1667, 0.3333, 0.2242], ["Si", 0.3333, 0.6667, 0.2242], ["Si", 0.3333, 0.1667, 0.2242], ["Si", 0.5, 0.5, 0.2242], ["Si", 0.6667, 0.8333, 0.2242], ["Si", 0.5, 1.0, 0.2242], ["Si", 0.6667, 0.3333, 0.2242], ["Si", 0.8333, 0.6667, 0.2242], ["Si", 0.8333, 0.1667, 0.2242], ["C", 0.1667, 0.6667, 0.2383], ["C", 0.3333, 0.0, 0.2383], ["C", 0.1667, 0.1667, 0.2383], ["C", 0.3333, 0.5, 0.2383], ["C", 0.5, 0.8333, 0.2383], ["C", 0.5, 0.3333, 0.2383], ["C", 0.6667, 0.6667, 0.2383], ["C", 0.8333, 0.0, 0.2383], ["C", 0.6667, 0.1667, 0.2383], ["C", 0.8333, 0.5, 0.2383], ["C", 0.0, 0.8333, 0.2383], ["C", 0.0, 0.3333, 0.2383], ["H", 0.1667, 0.6667, 0.2621], ["H", 0.3333, 0.0, 0.2621], ["H", 0.1667, 0.1667, 0.2621], ["H", 0.3333, 0.5, 0.2621], ["H", 0.5, 0.8333, 0.2621], ["H", 0.5, 0.3333, 0.2621], ["H", 0.6667, 0.6667, 0.2621], ["H", 0.8333, 0.0, 0.2621], ["H", 0.6667, 0.1667, 0.2621], ["H", 0.8333, 0.5, 0.2621], ["H", 0.0, 0.8333, 0.2621], ["H", 0.0, 0.3333, 0.2621], ["O", 0.9807, 0.6147, 0.7839], ["Y", 0.1527, 0.6305, 0.6768], ["O", 0.6662, 0.8382, 0.9622], ["O", 0.6416, 0.1028, 0.825], ["O", 0.7369, 0.5577, 0.7259], ["O", 0.8468, 0.4778, 0.8376], ["O", 0.3236, 0.6666, 0.9627], ["Y", 0.7185, 0.9609, 0.8065], ["Sc", 0.3691, 0.6635, 0.8132], ["O", 0.6577, 0.3135, 0.647], ["Y", 0.444, 0.1347, 0.8094], ["Y", 0.1651, 0.4731, 0.8693], ["Y", 0.9769, 0.4175, 0.8034], ["O", 0.0107, 0.0119, 0.963], ["O", 0.0926, 0.1906, 0.699], ["O", 0.3247, 0.9351, 0.8392], ["O", 0.5184, 0.2366, 0.8561], ["O", 0.1656, 0.343, 0.6461], ["O", 0.3212, 0.1622, 0.6481], ["O", 0.9877, 0.4868, 0.6458], ["O", 0.3226, 0.4772, 0.8371], ["Y", 0.2912, 0.9312, 0.7416], ["O", 0.9485, 0.0874, 0.7714], ["Y", 0.542, 0.3455, 0.7411], ["O", 0.147, 0.3549, 0.964], ["O", 0.1623, 0.6164, 0.8339], ["O", 0.4603, 0.9221, 0.7128], ["Y", 0.1635, 0.2004, 0.9335], ["Y", 0.5058, 0.8111, 0.6757], ["O", 0.3142, 0.7662, 0.7784], ["Y", 0.2979, 0.3783, 0.683], ["O", 0.1498, 0.4171, 0.7774], ["Y", 0.8281, 0.3137, 0.6755], ["O", 0.8399, 0.1905, 0.9629], ["O", 0.2601, 0.182, 0.8273], ["O", 0.8495, 0.32, 0.7614], ["O", 0.7296, 0.0591, 0.8881], ["Y", 0.9892, 0.6673, 0.8701], ["Y", 0.0273, 0.2757, 0.7382], ["Y", 0.0351, 0.9917, 0.8069], ["Y", 0.7408, 0.2777, 0.8612], ["O", 0.1751, 0.8274, 0.6479], ["O", 0.6872, 0.8352, 0.6483], ["O", 0.0162, 0.8037, 0.8326], ["O", 0.6424, 0.2608, 0.7074], ["O", 0.5479, 0.8018, 0.8363], ["O", 0.0609, 0.3015, 0.9048], ["O", 0.3578, 0.3745, 0.7376], ["Y", 0.8056, 0.8808, 0.742], ["O", 0.4635, 0.6056, 0.7837], ["O", 0.7726, 0.3327, 0.9097], ["Y", 0.9351, 0.5598, 0.7373], ["O", 0.655, 0.3109, 0.9635], ["O", 0.8172, 0.1161, 0.7091], ["O", 0.3136, 0.5906, 0.7009], ["Y", 0.7648, 0.5906, 0.8041], ["Y", 0.5393, 0.368, 0.9308], ["Sc", 0.1646, 0.7825, 0.807], ["Y", 0.9835, 0.4035, 0.9346], ["O", 0.8456, 0.7157, 0.8944], ["O", 0.8525, 0.6675, 0.647], ["O", 0.3044, 0.0821, 0.7077], ["O", 0.0992, 0.58, 0.9036], ["Y", 0.6525, 0.1129, 0.9316], ["O", 0.9682, 0.2953, 0.8478], ["O", 0.4445, 0.7688, 0.9001], ["Y", 0.7154, 0.66, 0.681], ["O", 0.5049, 0.507, 0.6511], ["O", 0.1473, 0.8212, 0.9629], ["O", 0.148, 0.8526, 0.9], ["O", 0.3325, 0.6727, 0.6454], ["O", 0.1984, 0.9602, 0.7835], ["Y", 0.5015, 0.6687, 0.9359], ["O", 0.8389, 0.1593, 0.6458], ["O", 0.8213, 0.8042, 0.7864], ["O", 0.4464, 0.038, 0.904], ["Y", 0.9755, 0.834, 0.9319], ["O", 0.8297, 0.6584, 0.9625], ["Y", 0.5013, 0.9408, 0.8651], ["Y", 0.6961, 0.757, 0.8705], ["O", 0.8994, 0.8799, 0.6984], ["O", 0.4847, 0.1279, 0.7616], ["Y", 0.459, 0.4034, 0.8591], ["O", 0.0093, 0.0035, 0.6448], ["Y", 0.2984, 0.8246, 0.9284], ["Y", 0.1157, 0.9454, 0.6798], ["O", 0.5109, 0.989, 0.6467], ["O", 0.6105, 0.7468, 0.7117], ["Y", 0.3243, 0.3752, 0.7885], ["O", 0.6507, 0.5909, 0.8421], ["O", 0.0013, 0.4445, 0.7072], ["O", 0.4814, 0.9799, 0.9632], ["O", 0.8675, 0.9709, 0.8428], ["Sc", 0.9347, 0.1207, 0.8755], ["Y", 0.4731, 0.1292, 0.6751], ["Y", 0.6596, 0.1103, 0.7407], ["O", 0.6324, 0.9112, 0.7619], ["Sc", 0.9109, 0.0612, 0.6757], ["O", 0.1064, 0.758, 0.7126], ["Y", 0.4296, 0.6941, 0.7432], ["Y", 0.2655, 0.0561, 0.8751], ["O", 0.5436, 0.5502, 0.9007], ["O", 0.3391, 0.1919, 0.9617], ["O", 0.4949, 0.4942, 0.9637], ["O", 0.0439, 0.0388, 0.8986], ["O", 0.3434, 0.2642, 0.9007], ["O", 0.5469, 0.3804, 0.7908]]}, "definitions": "The barrier for holes is the channel's valence edge less the insulator's, and that for electrons is the insulator's conduction edge less the channel's. By our own rule, the glass's valence edge passes over one filled level for every 20 anions, which in oxides usually puts it 0.2 to 0.7 eV under the highest, and with nitrogen can put it further. Its conduction edge passes over up to as many empty levels that are spread over fewer than ten atoms.", "run_times": ["r²SCAN and HSE06 on the channel's crystal (8 atoms): 8 s on 16 vCPUs (Intel Xeon).", "melt, quench and vibrations of the glass with PET-MAD, 6 runs (100 atoms): 819 to 1,998 s each on 4 vCPUs (AMD EPYC, Intel Xeon).", "r²SCAN relaxation of the glass in the DFT code, 6 runs (100 atoms): 170 to 833 s each on 16 vCPUs (AMD EPYC, Intel Xeon).", "levels of the glass in the DFT code, once with HSE06 and twice with dielectric-dependent PBE0, 6 runs (100 atoms): 193 to 390 s each on 16 vCPUs (AMD EPYC).", "melt and quench of the insulator on the channel with PET-MAD, 10 runs (275 atoms): 743 to 4,496 s each on 16 vCPUs (AMD EPYC, Intel Xeon).", "r²SCAN relaxation of the stack in the DFT code, 10 runs (371 atoms): 189 to 1,110 s each on 16 vCPUs (AMD EPYC, Intel Xeon)."]}